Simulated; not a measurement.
{"about": "The threshold displacement energy is the least kinetic energy that one atom of a crystal has to be given for a defect to be left behind. It decides which ions and electrons damage the crystal in plasma etching, ion implantation and electron microscopy, and it depends strongly on the direction of the kick.", "case": "As, bonded to 4 Al, in AlAs (zinc blende structure), kicked in one direction (about 3° off [1 1 1], 68° from pointing at a bonded neighbour)", "series": ["Displacing As, bonded to 4 Al, in AlAs (zinc blende structure), as the kick's direction (indexed in cubic axes) changes", "Displacing an atom X, bonded to 4 A, in crystals AX of the zinc blende structure, with the kick's direction fixed (about 3° off [1 1 1], 68° from pointing at a bonded neighbour), as the crystal changes"], "method": "Born–Oppenheimer molecular dynamics in r²SCAN, in VASP (plane waves to 300 eV, the PAW files Al, As, one mean-value k-point, no spin, and Gaussian smearing of 0.1 eV), in a cell of 144 atoms at the lattice constants of r²SCAN. One atom of the relaxed crystal is given the kick, and our own velocity Verlet integrator moves the atoms on VASP's forces. Friction on the half of the atoms that lie farthest from the kick stands in for the rest of the crystal. A trajectory ends once every atom is back on a site of its own element, though not necessarily its first one, or once the damage has stopped changing. What is left is then relaxed, and counts as damage if an atom is still out of place and the cell lies over 0.5 eV above the perfect one. The kick is raised in strides of 20%, or more while no atom gets far, and the first stride that leaves damage is halved. Where an atom first went over 1.8 bonds and came back, at under two thirds of the threshold, the kicks 9.5% on either side are tried too.", "limits": "The nuclei are classical and start at rest, with no thermal or zero-point motion, which would blur the threshold. The electrons stay in their lowest state without spin, so excited states and doping play no part. The cell as a whole is neutral, though a vacancy and an interstitial in it can take opposite charges. Damage counts as lasting if it's still there at the end, however small the barrier to its healing, so much of it may not survive at room temperature. A stronger kick doesn't always leave more damage, and a narrow window of damage can be missed between the kicks that were tried, or below them.", "tests_of_the_method": "The cell's size, the friction and the rules for ending a trajectory were tested without DFT, on 180 thresholds in eight classical models of Si, diamond, SiC, GaN, CdTe, quartz and MgO, against longer runs in cells of about 4,000 atoms with no friction, and with the damage relaxed in both. Of the thresholds for any damage, 60% were the same and 86% within 20%, but 8% differed by over a factor of 1.5, and those for a vacancy and an interstitial did about as well. In the same models a search in steps of 9.5% found a lower window of damage in a tenth of the cases, a median 30% lower. The PAW files' errors at short range are from two free atoms' energy in r²SCAN, in VASP at 400 eV, less that with all electrons, in PySCF. Of 24 relaxed vacancy–interstitial pairs that were drawn at random (in Al2O3, AlN, GaAs, Ge, MgO, Si3N4, SiC, SiGe, SiO2), and run for 0.5 ps at about 250 K, 24 lasted. ", "lab_check": "In tetrahedral semiconductors this method passed its check against measurements. It sets r²SCAN's least threshold for a vacancy and an interstitial, over 10 to 16 directions, against one study's least threshold for each atom, as measured by irradiation with electrons: Si in Si, 10.4 against 12.9 eV (−19%, Loferski and Rappaport, Phys. Rev. 111, 432 (1958)); Ge in Ge, 9.52 against 14.5 eV (−34%, Loferski and Rappaport, Phys. Rev. 111, 432 (1958)); C in diamond, 31.1 against 35 eV (−11%, Phys. Rev. B 14, 3690 (1976)); C in SiC (3C), 18 against 21 eV (−14%, Limoge, C. R. Physique 9, 370 (2008)); As in GaAs, 10.4 against 10 eV (+4%, Barry et al., IEEE Trans. Nucl. Sci. 37, 1726 (1990)); P in InP, 10.4 against 8 eV (+30%, Massarani and Bourgoin, Phys. Rev. B 34, 2470 (1986)); Ga in GaN, 23.7 against 19 eV (+25%, IEEE Trans. Nucl. Sci. (2002)). The median error is 19%, against a pass mark of 25%. Of the 13 pairs whose measured values differ by a factor of 1.5 or more, 11 are in the right order, against a mark of 80%, and the error in their log ratios is 32% of those ratios' size, against a mark of 50%. Our rule for an empty site was changed after InP's first results had been seen. That is 7 of the 14 atoms that were planned, and the rest were left out for their cost and their little use in chips. Indium in InP wasn't among them, as its two measurements disagree (3 to 4 eV, and 6.7), but our 10.4 eV is at least 55% over both, and with 6.7 the pairs' order would just miss its mark. Our damage may be among any element and has to last only a picosecond or less, whereas a measurement is put down to one element, and sees only defects that last far longer.", "crystal_in_r²SCAN": {"name": "AlAs (zinc blende structure)", "axes_in_which_directions_are_indexed_Å": {"a": [5.676, 0.0, 0.0], "b": [0.0, 5.676, 0.0], "c": [0.0, 0.0, 5.676]}, "volume_per_atom_Å³": 22.86, "masses_Da": {"Al": 26.98, "As": 74.92}, "shortest_distance_between_the_supercell's_images_Å": 16.5, "the_struck_atom's_bonds_Å": {"Al": [2.46, 2.46, 2.46, 2.46]}, "the_struck_atom's_Bader_charge": -1.98, "mean_Bader_charges": {"Al": 1.98, "As": -1.98}}, "direction": {"name": "about 3° off [1 1 1], 68° from pointing at a bonded neighbour", "unit_vector": [0.613, 0.577, 0.539], "atoms_near_its_line": [{"element": "Al", "ahead_Å": 0.71, "aside_Å": 2.35}, {"element": "Al", "ahead_Å": 0.82, "aside_Å": 2.32}, {"element": "Al", "ahead_Å": 0.92, "aside_Å": 2.28}, {"element": "As", "ahead_Å": 3.27, "aside_Å": 2.33}, {"element": "As", "ahead_Å": 3.38, "aside_Å": 2.17}, {"element": "Al", "ahead_Å": 4.09, "aside_Å": 2.32}, {"element": "Al", "ahead_Å": 4.2, "aside_Å": 2.13}]}, "threshold_displacement_energy_in_r²SCAN": {"for_any_lasting_damage": {"eV": 13.7, "between_eV": [13.1, 14.3]}, "for_a_vacancy_and_an_interstitial": {"eV": 16.4, "between_eV": [15.7, 17.2]}, "about": "Each is the middle of the two kicks that it lies between. The second needs an empty site: one that is left over when as many sites as possible are each given an atom of their own, within 0.8 of their shortest bond, or 0.65 for an atom of another element that has a nearer site. The second is usually sought up to three times the first, or 153 eV. The first also counts switched bonds and swapped atoms, if they cost over 0.5 eV. Either counts damage among any of the crystal's elements, and not only the struck one."}, "kicks_tried_in_r²SCAN": [{"kick_eV": 6.91, "outcome": "no damage: the crystal healed", "farthest_move_of_the_struck_atom_Å": 2.06, "most_kinetic_energy_of_another_atom_eV": 2.2, "fs": 392, "steps": 95, "drift_in_energy_as_percent_of_the_kick": 1.0}, {"kick_eV": 8.29, "outcome": "no damage: the crystal healed", "farthest_move_of_the_struck_atom_Å": 2.28, "most_kinetic_energy_of_another_atom_eV": 2.0, "fs": 249, "steps": 61, "drift_in_energy_as_percent_of_the_kick": 0.3}, {"kick_eV": 9.95, "outcome": "no damage: the crystal healed", "farthest_move_of_the_struck_atom_Å": 2.56, "most_kinetic_energy_of_another_atom_eV": 1.9, "fs": 266, "steps": 67, "drift_in_energy_as_percent_of_the_kick": 0.4}, {"kick_eV": 11.9, "outcome": "no damage: the crystal healed", "farthest_move_of_the_struck_atom_Å": 3.14, "most_kinetic_energy_of_another_atom_eV": 2.2, "fs": 516, "steps": 126, "drift_in_energy_as_percent_of_the_kick": 0.5}, {"kick_eV": 13.1, "outcome": "no damage: the crystal healed", "farthest_move_of_the_struck_atom_Å": 3.92, "most_kinetic_energy_of_another_atom_eV": 1.9, "fs": 603, "steps": 139, "drift_in_energy_as_percent_of_the_kick": -0.6}, {"kick_eV": 14.3, "outcome": "damage with no empty site (atoms between sites or sharing one: 1 Al and 1 As)", "farthest_move_of_the_struck_atom_Å": 5.48, "most_kinetic_energy_of_another_atom_eV": 0.9, "stored_energy_eV": 5.15, "fs": 1041, "steps": 228, "drift_in_energy_as_percent_of_the_kick": 1.0}, {"kick_eV": 15.7, "outcome": "no damage: the crystal healed, after 2 As atoms had changed places", "farthest_move_of_the_struck_atom_Å": 5.47, "most_kinetic_energy_of_another_atom_eV": 1.9, "fs": 783, "steps": 181, "drift_in_energy_as_percent_of_the_kick": -0.9}, {"kick_eV": 17.2, "outcome": "damage (empty sites: 1 As; atoms between sites or sharing one: 2 As)", "farthest_move_of_the_struck_atom_Å": 7.43, "most_kinetic_energy_of_another_atom_eV": 0.6, "stored_energy_eV": 7.83, "fs": 570, "steps": 139, "drift_in_energy_as_percent_of_the_kick": 0.5}], "course_of_the_weakest_damaging_kick_in_r²SCAN": {"kick_eV": 14.3, "columns": ["fs", "the struck atom's distance from its site, Å", "its kinetic energy, eV", "the cell's potential energy, eV"], "rows": [[6.73, 0.41, 13.67, 0.63], [8.63, 0.52, 13.37, 0.92], [12.48, 0.74, 12.73, 1.53], [18.46, 1.08, 11.75, 2.44], [26.83, 1.52, 10.22, 3.92], [41.07, 2.19, 6.54, 7.4], [60.31, 2.84, 3.19, 9.74], [91.44, 3.6, 1.88, 10.61], [135.26, 4.39, 1.0, 11.59], [203.44, 4.94, 0.31, 10.78], [300.83, 5.47, 0.51, 11.1], [451.79, 4.61, 0.36, 9.68], [675.8, 3.87, 0.06, 8.39], [1011.81, 4.07, 0.04, 7.32]], "highest_potential_energy": {"eV": 12.05, "as_percent_of_the_kick": 84, "fs": 159.6, "the_struck_atom's_distance_from_its_site_Å": 4.66}, "most_kinetic_energy_of_another_atom": {"element": "As", "eV": 0.85, "fs": 451.8}, "closest_approaches_Å": {"Al–Al": 2.34, "Al–As": 2.18, "As–As": 2.16}, "error_of_the_PAW_files_for_two_free_atoms_that_close_as_percent_of_the_kick": {"As–As": -0.1}}, "what_it_leaves_in_r²SCAN": {"kick_eV": 14.3, "the_struck_atom_ends": "on another site of its own element, 4.1 Å from its start", "empty_sites": [], "atoms_out_of_place": 2, "those_atoms": [{"atom": "another As (number 51)", "moved_Å": 2.46, "nearest_site": "Al", "from_that_site_Å": 1.27, "neighbours_Å": [["Al", 2.34], ["As", 2.48], ["As", 2.48], ["Al", 2.71]]}, {"atom": "another Al (number 50)", "moved_Å": 1.87, "nearest_site": "As", "from_that_site_Å": 1.35, "neighbours_Å": [["As", 2.34], ["Al", 2.55], ["As", 2.56], ["Al", 2.56]]}], "atoms_that_took_a_like_atom's_site": 1, "stored_energy_eV": 5.15, "stored_as_percent_of_the_kick": 36}, "what_the_weakest_kick_that_empties_a_site_leaves_in_r²SCAN": {"kick_eV": 17.2, "the_struck_atom_ends": "sharing a site of As with an atom of As, 6.5 Å from its start", "empty_sites": [{"element": "As", "from_the_struck_atom's_site_Å": 0.0}], "atoms_out_of_place": 2, "those_atoms": [{"atom": "the struck As (number 1)", "moved_Å": 6.55, "nearest_site": "As", "from_that_site_Å": 1.28, "from_the_nearest_empty_site_or_its_periodic_image_Å": 6.55, "shares_that_site_with_number": 59, "neighbours_Å": [["Al", 2.32], ["As", 2.44], ["Al", 2.51], ["Al", 2.52]]}, {"atom": "another As (number 59)", "moved_Å": 1.29, "nearest_site": "As", "from_that_site_Å": 1.29, "from_the_nearest_empty_site_or_its_periodic_image_Å": 7.27, "shares_that_site_with_number": 1, "neighbours_Å": [["Al", 2.32], ["As", 2.44], ["Al", 2.51], ["Al", 2.51]]}], "atoms_that_took_a_like_atom's_site": 0, "stored_energy_eV": 7.83, "stored_as_percent_of_the_kick": 46}, "energies_by_method": {"about": "Single points in VASP, without spin, on the r²SCAN structures from the kick of 14.3 eV, each less the perfect cell's energy in the same method. They show how far the methods agree on the energies behind the threshold, and aren't thresholds themselves.", "potential_energy_of_its_highest_frame": {"r²SCAN": {"eV": 12.05}, "PBEsol": {"eV": 10.48, "percent_over_r²SCAN": -13.0}, "RPBE": {"eV": 11.11, "percent_over_r²SCAN": -7.8}, "HSE06": {"eV": 11.96, "percent_over_r²SCAN": -0.8}, "with_other_settings": {"r²SCAN on four k-points": {"eV": 11.97, "percent_over_r²SCAN": -0.7}}, "the_methods_agree_on_its_sign": true}, "energy_stored_in_the_relaxed_damage": {"r²SCAN": {"eV": 5.15}, "PBEsol": {"eV": 4.4, "percent_over_r²SCAN": -14.6}, "RPBE": {"eV": 4.58, "percent_over_r²SCAN": -11.2}, "HSE06": {"eV": 5.04, "percent_over_r²SCAN": -2.3}, "with_other_settings": {"r²SCAN on four k-points": {"eV": 5.14, "percent_over_r²SCAN": -0.3}}, "the_methods_agree_on_its_sign": true}, "spin": "In r²SCAN, a start from parallel moments on the atoms around the damage finds no lower state with spin."}, "projectiles_from_r²SCAN's_threshold_for_any_damage": {"about": "The least energy with which each could hand a free atom of this element 13.7 eV, in one head-on collision. These aren't a real ion's thresholds: it loses energy on its way in and pushes on several atoms at once, but in a compound can hand on more by way of another element's atom.", "ions_eV": {"H": 261.0, "He": 71.1, "B": 31.1, "F": 21.2, "Ar": 15.1, "As": 13.7, "Xe": 14.8}, "electron_keV": 349.0}, "structures": {"about": "Lengths are in Å, positions are Cartesian, and atoms are counted from 0.", "primitive_cell": {"symbols": ["Al", "As"], "cell": [[0.0, 2.8381, 2.8381], [2.8381, 0.0, 2.8381], [2.8381, 2.8381, 0.0]], "positions": [[0.0, 0.0, 0.0], [1.4191, 1.4191, 1.4191]]}, "struck_atom_of_the_primitive_cell": 1, "supercell_in_primitive_vectors": [[-5, 2, 2], [-2, 5, -1], [2, 1, -5]], "struck_atom_of_the_supercell": {"number": 1, "starts_at": [15.61, -9.933, -1.419]}, "supercell_after_the_kick_of_14.3_eV": {"symbols": ["Al", "As", "Al", "As", "Al", "As", "Al", "As", "Al", "As", "Al", "As", "Al", "As", "Al", "As", "Al", "As", "Al", "As", "Al", "As", "Al", "As", "Al", "As", "Al", "As", "Al", "As", "Al", "As", "Al", "As", "Al", "As", "Al", "As", "Al", "As", "Al", "As", "Al", "As", "Al", "As", "Al", "As", "Al", "As", "Al", "As", "Al", "As", "Al", "As", "Al", "As", "Al", "As", "Al", "As", "Al", "As", "Al", "As", "Al", "As", "Al", "As", "Al", "As", "Al", "As", "Al", "As", "Al", "As", "Al", "As", "Al", "As", "Al", "As", "Al", "As", "Al", "As", "Al", "As", "Al", "As", "Al", "As", "Al", "As", "Al", "As", "Al", "As", "Al", "As", "Al", "As", "Al", "As", "Al", "As", "Al", "As", "Al", "As", "Al", "As", "Al", "As", "Al", "As", "Al", "As", "Al", "As", "Al", "As", "Al", "As", "Al", "As", "Al", "As", "Al", "As", "Al", "As", "Al", "As", "Al", "As", "Al", "As", "Al", "As", "Al", "As"], "cell": [[11.3525, -8.5144, -8.5144], [11.3525, -8.5144, 8.5144], [-11.3525, -8.5144, 8.5144]], "positions": [[14.3, -11.33, -2.96], [18.38, -6.96, -1.31], [14.2, -14.17, -0.02], [15.67, -12.74, 1.34], [14.18, -17.01, 2.84], [15.62, -15.59, 4.24], [17.03, -14.17, 2.81], [18.44, -12.78, 4.26], [14.17, -19.85, 5.69], [15.61, -18.45, 7.09], [8.52, -8.53, -5.67], [9.93, -7.09, -4.27], [8.52, -11.37, -2.82], [9.95, -9.95, -1.42], [11.33, -8.53, -2.86], [12.68, -6.99, -1.48], [8.52, -14.19, 0.04], [9.99, -12.74, 1.4], [11.44, -11.33, -0.05], [12.96, -9.85, 1.23], [8.39, -17.09, 2.97], [9.88, -15.62, 4.27], [11.34, -14.19, 2.84], [12.79, -12.75, 4.21], [14.24, -11.33, 2.75], [15.62, -9.95, 4.25], [8.53, -20.0, 5.66], [9.88, -18.47, 7.07], [11.32, -17.03, 5.68], [12.76, -15.6, 7.07], [14.19, -14.18, 5.65], [15.62, -12.78, 7.1], [8.57, -22.8, 8.53], [9.93, -21.3, 9.93], [5.67, -8.51, -2.84], [7.11, -7.11, -1.43], [2.84, -14.19, 0.01], [4.25, -12.77, 1.44], [5.67, -11.36, 0.01], [7.1, -9.94, 1.41], [8.52, -8.53, -0.01], [9.95, -7.12, 1.41], [2.85, -17.07, 2.9], [4.16, -15.47, 4.32], [5.7, -14.16, 2.87], [7.1, -12.71, 4.25], [8.56, -11.33, 2.81], [10.01, -9.93, 4.2], [11.46, -8.52, 2.75], [12.8, -7.12, 4.26], [5.18, -18.77, 6.16], [4.87, -16.47, 6.48], [8.48, -14.16, 5.65], [9.92, -12.77, 7.08], [11.38, -11.36, 5.65], [12.8, -9.96, 7.1], [5.79, -19.85, 8.4], [7.1, -18.47, 9.97], [8.46, -17.07, 8.51], [9.89, -15.6, 9.89], [-0.03, -11.36, -0.01], [1.39, -9.92, 1.39], [2.82, -8.52, -0.04], [4.25, -7.14, 1.37], [5.67, -5.71, -0.02], [7.12, -4.32, 1.38], [0.0, -14.18, 2.84], [1.35, -12.67, 4.23], [2.82, -11.31, 2.81], [4.24, -9.92, 4.25], [5.68, -8.53, 2.82], [7.12, -7.13, 4.24], [2.73, -14.03, 5.68], [4.24, -12.71, 7.12], [5.66, -11.31, 5.68], [7.12, -9.92, 7.07], [8.57, -8.53, 5.64], [10.0, -7.15, 7.1], [2.96, -16.66, 8.39], [4.32, -15.51, 10.03], [5.68, -14.03, 8.62], [7.14, -12.67, 10.0], [8.53, -11.32, 8.5], [9.95, -9.93, 9.93], [5.7, -17.04, 11.38], [7.09, -15.59, 12.78], [-0.01, -5.68, -0.02], [1.41, -4.28, 1.41], [2.86, -2.86, 0.02], [4.28, -1.45, 1.47], [-2.83, -11.36, 2.86], [-1.45, -9.9, 4.27], [-0.04, -8.51, 2.81], [1.38, -7.12, 4.24], [2.81, -5.77, 2.78], [4.25, -4.41, 4.17], [-2.84, -14.19, 5.67], [-1.45, -12.74, 7.09], [-0.04, -11.29, 5.69], [1.38, -9.91, 7.13], [2.81, -8.51, 5.68], [4.25, -7.12, 7.09], [5.69, -5.74, 5.66], [7.18, -4.41, 7.1], [-0.05, -14.14, 8.53], [1.41, -12.76, 9.94], [2.82, -11.31, 8.53], [4.26, -9.91, 9.95], [5.68, -8.52, 8.51], [7.1, -7.12, 9.95], [2.82, -14.14, 11.41], [4.26, -12.74, 12.8], [5.67, -11.3, 11.4], [7.11, -9.92, 12.81], [2.86, -17.05, 14.19], [4.26, -15.62, 15.62], [0.06, -0.03, 0.02], [1.46, 1.42, 1.46], [-2.84, -5.67, 2.84], [-1.42, -4.27, 4.27], [-0.02, -2.86, 2.83], [1.38, -1.45, 4.25], [-5.67, -11.36, 5.68], [-4.27, -9.92, 7.11], [-2.85, -8.49, 5.7], [-1.42, -7.08, 7.12], [0.03, -5.66, 5.69], [1.5, -4.22, 7.04], [-2.86, -11.34, 8.53], [-1.49, -9.92, 10.0], [-0.05, -8.5, 8.57], [1.42, -7.08, 9.94], [-2.82, -14.23, 11.34], [-1.37, -12.84, 12.76], [-0.01, -11.35, 11.36], [1.4, -9.92, 12.77], [0.03, -14.23, 14.2], [1.41, -12.78, 15.62], [-5.68, -5.67, 5.69], [-4.26, -4.27, 7.12], [-5.69, -8.52, 8.55], [-4.27, -7.11, 9.99], [-5.66, -11.48, 11.33], [-4.36, -10.12, 12.88]]}}, "notes_on_the_results": {"doubts": ["The damage at 14.3 eV lies in a narrow window, since the next stronger kick that was tried, 15.7 eV, left none."]}, "run_times": ["r²SCAN relaxation of the crystal's own cell in VASP (2 atoms): 82 s on 16 vCPUs (AMD EPYC).", "r²SCAN relaxation in VASP (144 atoms): 233 s on 32 vCPUs (Intel Xeon).", "a leg of a r²SCAN trajectory in VASP, 12 runs (144 atoms): 519 to 3,646 s each on 32 vCPUs (AMD EPYC, Intel Xeon).", "r²SCAN relaxation after a trajectory, in VASP, 2 runs (144 atoms): 217 to 424 s each on 32 vCPUs (AMD EPYC, Intel Xeon).", "single points in VASP (r²SCAN, PBEsol, RPBE), 3 runs (144 atoms): 94 to 176 s each on 32 vCPUs (AMD EPYC, Intel Xeon).", "single point in VASP (r²SCAN), 4 runs (144 atoms): 99 to 321 s each on 32 vCPUs (AMD EPYC, Intel Xeon).", "single points in VASP (r²SCAN, HSE06), 3 runs (144 atoms): 1,075 to 1,118 s each on 32 vCPUs (AMD EPYC, Intel Xeon).", "r²SCAN single point in VASP, with Bader's charges by critic2 (144 atoms): 220 s on 32 vCPUs (AMD EPYC)."]}